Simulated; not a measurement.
{"formula": "ZrVSi", "space_group": "P4/nmm", "property": "magnetocrystalline anisotropy and orbital moments", "method": {"name": "r²SCAN with spin–orbit coupling, in the projected form, by second variation, summed by tetrahedra", "program": "dft", "known_error": "On 20 ferromagnetic metals in our tests, given their measured structures and orders, it had the measured easy direction for 16 and the anisotropy constant within a factor of two for 10, but another order can reverse its sign. r²SCAN has no unique form for spins that can tilt. On 60 random magnets with small cells, in the DFT code but with smearing, older PAW data and coarser k-meshes, the spin–orbit part in its multicollinear form, which we trust less, differed from the projected form's by a median of 21%, and had the other sign for 6. In the projected form, second variation came within 10% of self-consistent runs for 56 of the 58 of those that had both."}, "notes": ["In the calculated order, spins are opposed in all of the V–V pairs at 2.60 Å and in none at 3.68 Å. The real crystal's pattern can be another.", "The anisotropy is for 0 K, and includes the dipolar energy. We haven't tested the orbital moments against measurements."], "caution": "The crystal's structure or ground state is in some doubt; see the notes after the results.", "values": {"anisotropy_constant_MJ_per_m3": -0.013, "anisotropy_energy_meV_per_magnetic_atom": -0.0039, "easy_plane_at_right_angles_to": "c", "direction_is_clear_of_the_k_point_error": true, "orbital_moments_μB": {"spins along c": {"V": -0.01}, "spins along a": {"V": -0.01}}}, "structure": {"origin_choice": 2, "cell": {"a": 3.678, "c": 7.233}, "sites": [["Zr", "2c", 0.25, 0.25, 0.3591], ["V", "2a", 0.75, 0.25, 0], ["Si", "2c", 0.25, 0.25, 0.756]], "relaxed_in": "r²SCAN", "starting_structure": "a measured one from the Crystallography Open Database"}, "ground_state": {"method": "r²SCAN", "program": "dft", "energy_above_hull_meV_per_atom": 0, "magnetic_order": "antiferromagnetic", "kind_of_order_is_decided_in_this_method": false}, "notes_on_the_results": {"notes": ["Spin–orbit coupling is added to the collinear state by second variation. In r²SCAN the spin moments within atomic spheres are V ±0.48 μB.", "The spins lie in the plane at right angles to c. Along c they cost 0.0039 meV per magnetic atom more, so K = −0.0128 MJ/m³, to within about 0.0060 from the k-points and how they are summed.", "In meV per magnetic atom, the energy along a less that along c is made of −0.0039 from spin–orbit coupling in second variation with smearing, −0.0017 from removing the smearing and +0.0017 from the dipolar fields between the atoms (without a sample's shape). Half the change in each element's spin–orbit energy is Zr −0.0027, V −0.0012, Si +0.0001. That splits what two elements cause together equally between them, and would add up to the first part if second order were exact.", "Orbital moments are means over a site's atoms, projected on orthogonalised (Löwdin) atomic orbitals, in second variation, and positive where parallel to the atom's spin.", "The dipolar part is summed over the spin density of the run without spin–orbit coupling. It leaves out each atom's field on itself, taking an atom to be all the points that lie nearest to it. With touching spheres as the atoms, it would be +0.0019 meV per magnetic atom, in place of +0.0017.", "In its projected form, r²SCAN sees the spin density only along the direction that is being tested, so a tilt of the spins away from that direction has no exchange field.", "The moments in this calculation differ from the ground state's by up to 0.16 μB, so it may be in another electronic state, with another anisotropy.", "The finest k-mesh has 1,600 points. The directions' energies are summed on it by tetrahedra, which have no smearing but converge more slowly with the k-mesh. The density, the spin and orbital moments and the elements' shares have a Gaussian smearing of 0.1 eV. The PAW data and the cutoff, of 429 eV, are the defaults of the DFT code.", "The remaining notes are on the crystal's structure and ground state.", "The magnetic order is undecided, since the lowest states are too close to rank with confidence. Only some starts reach its moments, and DFT often gives such a metal moments that the real one lacks, so this one's may not be real."]}, "run_times": {"this_property": ["r²SCAN single point (12 atoms, 200 k-points, spin-polarised): 86 s on 4 vCPUs (Intel Xeon).", "NumPy and SciPy, dipolar sum over the spin density: 13 s on 4 vCPUs (Intel Xeon).", "r²SCAN single point with force-theorem magnetic anisotropy, continued from the converged state (12 atoms, 200 k-points, 1,600-point k-mesh for the non-self-consistent bands, spin-polarised): 6.0 min on 4 vCPUs (Intel Xeon).", "Together these used 31 vCPU-minutes."]}}